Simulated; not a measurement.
{"title": "H* + H* → H₂(g), at neighbouring atoms of two dimers in one row (Ge–H and Ge–H) on Si(001)-2×1", "sort": "recombinative desorption", "process": "epitaxy on Si from the vapour, or its doping, pretreatment or contamination", "equation": "H* + H* → H₂(g)", "surface": "Si(001)-2×1: rows of dimers, eight to a cell. It is clean but for the reacting site. The site is neighbouring atoms of two dimers in one row (Ge and Ge), which each bear H. In the equation, * marks a group on the surface.", "series": [{"series": "recombinative desorption, as the site's atoms change (reaction: H* + H* → H₂(g); crystal: Si; face: (001)-2×1; cover of the other sites: none; site: neighbouring atoms of two dimers in one row)", "what_changes": "the site's atoms", "here": "at neighbouring atoms of two dimers in one row (Ge–H and Ge–H)"}, {"series": "recombinative desorption, as the site changes (reaction: H* + H* → H₂(g); crystal: Si; face: (001)-2×1; cover of the other sites: none; site's atoms: Ge and Ge)", "what_changes": "the site", "here": "at neighbouring atoms of two dimers in one row (Ge–H and Ge–H)"}, {"series": "recombinative desorption, as the reaction changes (crystal: Si; face: (001)-2×1; cover of the other sites: none; site: neighbouring atoms of two dimers in one row; site's atoms: Ge and Ge)", "what_changes": "the reaction", "here": "H* + H* → H₂(g), at neighbouring atoms of two dimers in one row (Ge–H and Ge–H)"}, {"series": "recombinative desorption, as the crystal changes (reaction: H* + H* → H₂(g); face: (001)-2×1; cover of the other sites: none; strain: that of growth on Si; at neighbouring atoms of two dimers in one row (Ge–H and Ge–H))", "what_changes": "the crystal", "here": "Si"}, {"series": "recombinative desorption, as the cover of the other sites changes (reaction: H* + H* → H₂(g); crystal: Si; face: (001)-2×1; at neighbouring atoms of two dimers in one row (Ge–H and Ge–H))", "what_changes": "the cover of the other sites", "here": "none"}], "method": {"slab": "The slab has 7 atomic layers, and was built at the bulk's r²SCAN+rVV10 lattice constants. Its lowest two layers are held, as is the underside's ending of H. The top's reconstruction and cover were chosen, and weren't tested against others. For this record DFT relaxed all but the 64 held atoms of the slab's 146 (Ge₂Si₁₁₀H₃₄), in a periodic cell of 15.37 by 15.37 Å at 90° (2.36 nm²) that is 25 Å high.", "dft": "Plane-wave PAW DFT in our DFT code, with a cutoff of 510 eV (around which the plane waves fade out), the single k-point (0.25, 0.25), Gaussian smearing of 0.02 eV and a dipole correction. Each gas is one molecule in a box, at the same cutoff. Structures were converged on r²SCAN+rVV10's own forces, to 0.03 eV/Å unless a doubt says otherwise, by our optimiser, in which a learned potential only chooses the next point. Each energy is then a single point with a search for lower electronic states, magnetic ones included. The values in HSE06-D3(BJ), rev-vdW-DF2 and RPBE are such single points on r²SCAN+rVV10's structures, and not those methods' own minima or saddles. RPBE has no dispersion term, so can put a state that dispersion binds, as it does a large adsorbed molecule, far too high.", "search": "Paths were searched with the potential PET-MAD (PET-MAD-S 1.6, learned from r²SCAN without spin), with D3(BJ) added. From 1 choice of reacting atoms it relaxed 99 poses with the bonds half made, tried to climb from 5 of them to saddles, and drove the bonds from 10 other starts, and found 15 paths, repeats included. One of the lowest paths was then tried in DFT. Each saddle has a negative curvature in DFT, and was followed down on both sides. A lower path, or another reaction altogether, may exist.", "zero_point_terms": "They are harmonic, from the vibrations of 9 atoms at and around the reacting bonds, with all the others held. Each is for r²SCAN+rVV10's own states, and needn't suit a method whose value is between others."}, "known_errors": ["This sort of step missed our check against measurements. Against 6 measured barriers to the desorption of H₂ from Si, Ge and diamond, and of HCl and HBr from Ge, with zero-point terms added and the lowest of our mechanisms for each, r²SCAN+rVV10 was off by 0.33 eV on average (15% of their mean size), and too high in 4. On the same structures the error was 0.34 eV (15%) in HSE06-D3(BJ), 0.43 eV (19%) in rev-vdW-DF2, 0.49 eV (21%) in RPBE. Of 8 differences over 0.3 eV between those cases, r²SCAN+rVV10 had the right sign in 8, and was off by 0.63 eV (39%) on average. Most of the references rest on desorption peaks with an assumed prefactor, and are uncertain by about 15%. The largest misses, on diamond, are each for one mechanism. ", "In 94 random steps of this kind, a second search with two to four times the tries found a path more than 0.1 eV lower, or one with no barrier, in 6, where barriers averaged 1.0 eV. Six slower ones hadn't ended, and neither search can find a mechanism that wasn't among its routes.", "On our structures, mostly of non-metals, VASP's single points repeated 133 of r²SCAN+rVV10's barriers to 0.008 eV on average (1% of their mean size), and 159 reaction energies to 0.012 eV (1%). A finer k-mesh moved such values by under 0.01 eV on average (under 1%), and by 0.17 eV at most.", "Energies are electronic ones, extrapolated to no smearing, with no zero-point, thermal or entropy terms and no spin–orbit coupling. They hold for this slab and coverage, and the slab's size wasn't varied for this case."], "doubts": ["Some of these results are doubtful; see the notes after them."], "reacting_bonds": {"site_and_mechanism": "the two groups join and leave", "bonds_to_form": ["H145–H146"], "bonds_to_break": ["Ge11–H145", "Ge15–H146"]}, "outcome": "One saddle was found on the path.", "values": [{"quantity": "barrier", "definition": "The energy of the saddle less that of the surface before the step.", "eV": {"r²SCAN+rVV10": 1.64, "HSE06-D3(BJ)": 1.71, "rev-vdW-DF2": 1.39, "RPBE": 1.45}, "agreement": "The slab's 3 methods with dispersion span 0.32 eV, or 20% of r²SCAN+rVV10's value.", "zero_point_term_to_add_eV": {"r²SCAN+rVV10": -0.09}}, {"quantity": "reverse barrier", "definition": "The energy of the saddle less that of the path's end.", "eV": {"r²SCAN+rVV10": 0.49, "HSE06-D3(BJ)": 0.67, "rev-vdW-DF2": 0.78, "RPBE": 0.9}, "agreement": "The slab's 3 methods with dispersion span 0.29 eV, or 59% of r²SCAN+rVV10's value.", "zero_point_term_to_add_eV": {"r²SCAN+rVV10": 0.0}}, {"quantity": "reaction energy", "definition": "The energy of the products apart less that of the surface before the step. It's negative where the step releases energy. The surface after is the lowest of 3 relaxed forms.", "eV": {"r²SCAN+rVV10": 1.22, "HSE06-D3(BJ)": 1.14, "rev-vdW-DF2": 0.68, "RPBE": 0.53}, "agreement": "The slab's 3 methods with dispersion agree on the sign, and span 0.54 eV, or 44% of r²SCAN+rVV10's value. RPBE, without dispersion, has the same sign as r²SCAN+rVV10.", "zero_point_term_to_add_eV": {"r²SCAN+rVV10": -0.14}}, {"quantity": "reaction energy before anything leaves", "definition": "The energy of the path's end less that of the surface before the step.", "eV": {"r²SCAN+rVV10": 1.15, "HSE06-D3(BJ)": 1.04, "rev-vdW-DF2": 0.61, "RPBE": 0.55}, "agreement": "The slab's 3 methods with dispersion agree on the sign, and span 0.54 eV, or 47% of r²SCAN+rVV10's value. RPBE, without dispersion, has the same sign as r²SCAN+rVV10.", "zero_point_term_to_add_eV": {"r²SCAN+rVV10": -0.09}}, {"quantity": "desorption energy of what leaves", "definition": "The energy of the products apart less that of the path's end. It includes the surface's relaxation afterwards, and no barrier to it was searched for.", "eV": {"r²SCAN+rVV10": 0.07, "HSE06-D3(BJ)": 0.1, "rev-vdW-DF2": 0.07, "RPBE": -0.02}, "agreement": "The slab's 3 methods with dispersion agree on the sign, and span 0.03 eV.", "zero_point_term_to_add_eV": {"r²SCAN+rVV10": -0.05}}], "rate_constants": {"about": "log₁₀ of rates in s⁻¹ over one saddle at one site, by harmonic transition-state theory. Each takes its method's energies, and r²SCAN+rVV10's quantum vibrations of the atoms that the zero-point terms cover, with those under 50 cm⁻¹ raised to that. The spread is that of the methods with dispersion. It isn't the whole error, since tunnelling, other paths, anharmonic motion and the other atoms' entropy are left out. None is given where a barrier is too low for the theory, or from a molecule that the method binds by under 3kT. They haven't been checked against measurements, and aren't rates of growth or etching.", "tables": [{"of": "From the surface before the step over the saddle.", "rates": [{"celsius": 400, "log10_per_second": {"r²SCAN+rVV10": 1.4, "HSE06-D3(BJ)": 1.0, "rev-vdW-DF2": 3.3, "RPBE": 2.9}, "spread_in_decades": 2.3}, {"celsius": 600, "log10_per_second": {"r²SCAN+rVV10": 4.2, "HSE06-D3(BJ)": 3.8, "rev-vdW-DF2": 5.6, "RPBE": 5.3}, "spread_in_decades": 1.8}, {"celsius": 800, "log10_per_second": {"r²SCAN+rVV10": 5.9, "HSE06-D3(BJ)": 5.6, "rev-vdW-DF2": 7.0, "RPBE": 6.8}, "spread_in_decades": 1.4}, {"celsius": 1000, "log10_per_second": {"r²SCAN+rVV10": 7.1, "HSE06-D3(BJ)": 6.8, "rev-vdW-DF2": 8.0, "RPBE": 7.8}, "spread_in_decades": 1.2}]}]}, "notes": ["HSE06-D3(BJ)'s values are less sure, since the program warned of the surface before the step, the saddle, the path's end and the surface after the step (dispersion reference change)."], "states": {"about": "All of these are r²SCAN+rVV10's, unless a key names another method. An atom's number is its place in the cell, and a bonded neighbour is any atom within about 1.3 times the sum of the covalent radii, which at a saddle can be a mere contact. Energies count from the surface before the step, with any arriving gas far away. An imaginary wavenumber is from DFT's curvature along a direction that the optimiser's model gave, so its size is a lower limit. Stiff vibrations are the harmonic ones above 1300 cm⁻¹, of the atoms around the reacting bonds alone. Bader's charges are left out where their basins were doubtful, and on a slab with covalent bonds between like atoms, where their signs can mislead. Löwdin's are on another scale, and are too positive by the electrons that their orbitals miss, as their mean shows. Atoms' moments are Hirshfeld's. A slab's gap and edges are those of the whole thin slab at its k-points, surface states and underside included, so they aren't the material's own. Those points omit Γ, so they can overstate even the slab's gap, and serve only to compare states. Where a molecule has no bound empty level, its LUMO is a state of its box. The dipole is the whole cell's, and is positive where its positive end is on top.", "in_order": [{"state": "the surface before the step", "is": "a minimum", "energy_eV": 0.0, "lengths_Å": {"H145–H146": 3.9, "Ge11–H145": 1.53, "Ge15–H146": 1.53}, "stiff_vibrations_per_cm": [2070, 2075], "bonded_neighbours_Å": {"Ge11": "H145 1.53, Si23 2.39, Si27 2.39, Si12 2.44", "Ge15": "H146 1.53, Si27 2.39, Si31 2.39, Si16 2.45", "H145": "Ge11 1.53", "H146": "Ge15 1.53"}, "loewdin_charges_e": {"Ge11": 0.05, "Ge15": 0.04, "H145": -0.01, "H146": -0.01, "mean of all atoms": 0.04}, "moments_muB": {"cell": 0.0, "Si12": 0.57, "Si16": -0.56}, "gap_eV": {"r²SCAN+rVV10": 0.59, "HSE06-D3(BJ)": 0.95}, "band_edges_from_the_vacuum_eV": {"r²SCAN+rVV10": {"highest_filled": -5.22, "lowest_empty": -4.63}, "HSE06-D3(BJ)": {"highest_filled": -5.37, "lowest_empty": -4.42}}, "dipole_e_Å": -0.21}, {"state": "the path's start", "is": "a minimum", "energy_eV": 0.0, "lengths_Å": {"H145–H146": 3.9, "Ge11–H145": 1.53, "Ge15–H146": 1.53}}, {"state": "the saddle", "is": "a saddle", "energy_eV": 1.64, "lengths_Å": {"H145–H146": 0.92, "Ge11–H145": 1.95, "Ge15–H146": 1.95}, "angles_deg": {"Ge11–H145–H146": 133, "Ge15–H146–H145": 133}, "imaginary_wavenumber_per_cm": 188, "stiff_vibrations_per_cm": [1708], "bonded_neighbours_Å": {"Ge11": "H145 1.95, Si27 2.38, Si23 2.44, Si12 2.45", "Ge15": "H146 1.95, Si27 2.36, Si31 2.43, Si16 2.45", "H145": "H146 0.92, Ge11 1.95", "H146": "H145 0.92, Ge15 1.95"}, "loewdin_charges_e": {"Ge11": -0.03, "Ge15": 0.0, "H145": 0.03, "H146": 0.01, "mean of all atoms": 0.04}, "moments_muB": {"cell": 0.0, "Si16": -0.56, "Si12": 0.56}, "gap_eV": {"r²SCAN+rVV10": 0.54, "HSE06-D3(BJ)": 0.89}, "dipole_e_Å": -0.21}, {"state": "the path's end", "is": "a minimum", "energy_eV": 1.15, "lengths_Å": {"H145–H146": 0.75, "Ge11–H145": 4.02, "Ge15–H146": 2.96}, "stiff_vibrations_per_cm": [4359], "bonded_neighbours_Å": {"Ge11": "Si12 2.45, Si27 2.46, Si23 2.46", "Ge15": "Si27 2.38, Si31 2.38, Si16 2.42", "H145": "H146 0.75", "H146": "H145 0.75"}, "loewdin_charges_e": {"Ge11": -0.17, "Ge15": 0.17, "H145": 0.04, "H146": 0.05, "mean of all atoms": 0.04}, "gap_eV": {"r²SCAN+rVV10": 0.61, "HSE06-D3(BJ)": 0.99}, "dipole_e_Å": -0.26}, {"state": "the surface after the step", "is": "a minimum", "bonded_neighbours_Å": {"Ge11": "Si27 2.38, Si23 2.38, Si12 2.41", "Ge15": "Si16 2.45, Si27 2.46, Si31 2.46"}, "loewdin_charges_e": {"Ge11": 0.17, "Ge15": -0.16, "mean of all atoms": 0.04}, "gap_eV": {"r²SCAN+rVV10": 0.61, "HSE06-D3(BJ)": 0.99}, "band_edges_from_the_vacuum_eV": {"r²SCAN+rVV10": {"highest_filled": -5.33, "lowest_empty": -4.73}, "HSE06-D3(BJ)": {"highest_filled": -5.49, "lowest_empty": -4.51}}, "dipole_e_Å": -0.3}, {"state": "the leaving gas", "is": "a molecule of H₂", "lengths_Å": {"H145–H146": 0.74}, "stiff_vibrations_per_cm": [4431], "bonded_neighbours_Å": {"H145": "H146 0.74", "H146": "H145 0.74"}, "loewdin_charges_e": {"H145": 0.04, "H146": 0.04, "mean of all atoms": 0.04}, "homo_lumo_gap_eV": {"r²SCAN+rVV10": 10.91, "HSE06-D3(BJ)": 11.48}}]}, "structures": {"about": "Positions in Å of the reacting groups and the atoms that hold them, with the vacuum along +z. The slab is periodic in its plane, so two bonded atoms may be printed a cell apart. The minima and saddles are r²SCAN+rVV10's.", "the path's start": "Ge11 8.43 7.68 15.03; Si12 10.86 7.66 14.93; Ge15 8.35 11.56 15.02; Si16 10.80 11.53 14.96; Si23 7.78 5.77 13.75; Si27 7.78 9.61 13.77; Si31 7.80 13.55 13.80; H145 7.87 7.64 16.46; H146 7.83 11.54 16.47", "the saddle": "Ge11 8.41 7.84 15.05; Si12 10.85 7.69 14.92; Ge15 8.37 11.43 14.96; Si16 10.81 11.49 14.94; Si23 7.75 5.82 13.85; Si27 7.79 9.60 13.58; Si31 7.78 13.53 13.88; H145 8.07 9.20 16.40; H146 8.07 10.12 16.38", "the path's end": "Ge11 8.27 7.67 15.40; Si12 10.57 7.69 14.56; Ge15 8.66 11.53 14.61; Si16 10.98 11.53 15.29; Si23 7.78 5.86 13.81; Si27 7.78 9.47 13.80; Si31 7.79 13.59 13.79; H145 7.23 11.15 17.13; H146 7.29 11.89 17.21"}, "notes_on_the_results": {"doubts": ["A further relaxation, which began with an unpaired electron on each lone dangling bond, lowered the surface before the step by 0.17 eV in r²SCAN+rVV10, and the values use that form. The way to it wasn't calculated, and any other state with two such bonds may be too high by about as much."]}, "run_times": ["relaxations with the learned potential PET-MAD and D3(BJ) (146 atoms): 57 s on 8 vCPUs (Intel Xeon).", "r²SCAN+rVV10 relaxation in our DFT code, with the learned potential PET-MAD choosing the steps, 8 runs (144 to 148 atoms): 57 to 151 s each on 16 vCPUs (AMD EPYC, Intel Xeon).", "r²SCAN+rVV10 single point in our DFT code, with a search for lower electronic states, 11 runs (144 to 146 atoms): 131 to 394 s each on 16 vCPUs (AMD EPYC, Intel Xeon).", "search for the step's paths with the learned potential PET-MAD and D3(BJ) (146 atoms): 879 s on 16 vCPUs (AMD EPYC).", "r²SCAN+rVV10 search for saddles and their ends in our DFT code, with the learned potential PET-MAD choosing the steps (146 atoms): 1,405 s on 16 vCPUs (AMD EPYC).", "r²SCAN+rVV10 relaxation of a molecule in our DFT code, with the learned potential PET-MAD choosing the steps (2 atoms): 17 s on 8 vCPUs (AMD EPYC).", "r²SCAN+rVV10 single point of a molecule in our DFT code, with a search for lower electronic states (2 atoms): 25 s on 8 vCPUs (AMD EPYC).", "rev-vdW-DF2 single point of a molecule in our DFT code, with a search for lower electronic states (2 atoms): 8 s on 8 vCPUs (AMD EPYC).", "RPBE single point of a molecule in our DFT code, with a search for lower electronic states (2 atoms): 9 s on 8 vCPUs (AMD EPYC).", "HSE06-D3(BJ) single point of a molecule in our DFT code, with a search for lower electronic states (2 atoms): 9 s on 8 vCPUs (AMD EPYC).", "rev-vdW-DF2 single point in our DFT code, with a search for lower electronic states (146 atoms): 238 s on 16 vCPUs (AMD EPYC).", "RPBE single point in our DFT code, with a search for lower electronic states (146 atoms): 203 s on 16 vCPUs (Intel Xeon).", "HSE06-D3(BJ) single point in our DFT code, with a search for lower electronic states (146 atoms): 2,191 s on 16 vCPUs (Intel Xeon).", "rev-vdW-DF2 single points on 3 structures in our DFT code, with a search for lower electronic states (146 atoms): 302 s on 16 vCPUs (AMD EPYC).", "RPBE single points on 3 structures in our DFT code, with a search for lower electronic states (146 atoms): 219 s on 16 vCPUs (AMD EPYC).", "HSE06-D3(BJ) single points on 3 structures in our DFT code, with a search for lower electronic states (146 atoms): 5,361 s on 16 vCPUs (Intel Xeon).", "r²SCAN+rVV10 force constants by finite differences in our DFT code, 4 runs (144 to 146 atoms): 404 to 2,983 s each on 16 vCPUs (AMD EPYC).", "r²SCAN+rVV10 force constants by finite differences in our DFT code (2 atoms): 33 s on 8 vCPUs (AMD EPYC)."]}